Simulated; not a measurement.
{"material": "amorphous Al₄₉Si₃₄La₁₇ oxynitride with 8% N", "nominal_atomic_percent": {"Al": 18.8, "La": 6.52, "N": 4.93, "O": 56.69, "Si": 13.05}, "how_its_cells_were_made": "The learned potential PET-MAD-S 1.6 cooled 6 melts of about 100 atoms (starting temperature 3900 to 4400 K) at 85 to 96 K/ps, with its pressure corrected to DFT's, to 45% of their starting temperature, and then to 300 K in a few ps. VASP, in r²SCAN+rVV10 without spin, then relaxed each glass's atoms and volume at 0 K. Springs kept the hot anions from pairing. So fast a quench leaves more disorder than a real glass has, and the composition may really crystallise or unmix.", "cell": "Number 6 of 6. One cell's values scatter about the glass's.", "atoms_in_the_cell": {"Al": 20, "La": 7, "N": 5, "O": 59, "Si": 13}, "structure": {"method": "A learned potential's quench, last relaxed in r²SCAN+rVV10 by our DFT code.", "cubic_cell_side_angstrom": 11.109, "positions_angstrom": {"Al": [[7.63, 7.74, 8.95], [0.57, 2.75, 8.68], [2.91, 2.0, 10.07], [2.32, 7.38, 10.46], [10.89, 10.91, 5.69], [10.03, 3.37, 0.24], [5.73, 10.33, 7.45], [3.02, 10.03, 0.37], [4.46, 6.44, 0.75], [4.05, 4.68, 5.97], [2.78, 4.66, 3.66], [3.62, 1.83, 4.43], [4.25, 6.95, 3.92], [0.1, 5.17, 5.49], [0.02, 4.03, 3.02], [2.43, 0.59, 7.22], [6.72, 6.57, 5.92], [8.39, 10.41, 1.4], [7.23, 5.01, 10.39], [2.23, 8.62, 2.44]], "La": [[5.97, 0.81, 0.02], [6.32, 4.27, 2.44], [0.21, 0.52, 2.27], [0.51, 8.16, 7.08], [9.76, 6.68, 0.74], [5.68, 9.8, 3.89], [9.42, 0.25, 9.25]], "N": [[2.41, 3.04, 0.37], [7.96, 5.69, 4.87], [6.52, 10.17, 1.62], [4.21, 0.29, 7.33], [1.19, 3.91, 4.57]], "O": [[4.56, 9.95, 10.58], [2.13, 10.27, 1.91], [9.39, 10.89, 6.66], [10.86, 10.5, 0.06], [2.4, 1.78, 5.78], [0.09, 1.26, 4.73], [10.06, 5.44, 2.95], [4.06, 3.57, 4.51], [2.98, 8.14, 0.93], [10.74, 9.33, 8.9], [9.26, 7.81, 3.53], [8.1, 9.41, 8.44], [5.11, 8.88, 8.16], [6.72, 4.22, 8.92], [5.77, 5.25, 0.28], [0.04, 9.49, 4.68], [4.73, 0.56, 4.3], [8.41, 4.06, 0.23], [1.87, 1.47, 8.76], [6.51, 8.43, 10.29], [8.37, 8.66, 0.83], [2.68, 5.76, 0.15], [8.23, 6.47, 10.01], [7.86, 3.6, 6.63], [7.65, 3.18, 3.93], [0.56, 5.58, 7.12], [1.41, 4.17, 9.18], [5.7, 7.41, 4.76], [4.14, 5.71, 2.57], [6.44, 0.61, 8.5], [1.6, 4.7, 2.27], [10.57, 2.8, 1.86], [4.18, 7.3, 10.12], [0.11, 4.76, 0.23], [2.05, 9.52, 10.05], [7.78, 6.14, 2.17], [7.12, 7.05, 7.49], [6.94, 9.88, 6.18], [1.14, 10.61, 6.8], [3.1, 4.71, 7.38], [5.6, 7.66, 1.51], [0.24, 2.6, 6.99], [8.27, 0.49, 0.06], [4.92, 2.4, 1.57], [9.4, 10.77, 2.7], [0.62, 7.97, 2.63], [2.64, 1.9, 2.9], [3.28, 0.78, 0.35], [10.44, 2.41, 9.88], [0.51, 7.78, 10.85], [0.17, 6.87, 4.98], [9.38, 8.31, 6.41], [1.94, 6.83, 8.76], [3.24, 5.9, 4.93], [4.53, 2.11, 9.47], [5.4, 2.78, 7.11], [3.47, 8.47, 3.65], [5.71, 5.11, 6.43], [9.94, 3.99, 5.14]], "Si": [[1.71, 4.56, 0.61], [8.44, 9.53, 6.82], [0.88, 2.48, 5.5], [5.09, 1.5, 8.07], [4.96, 8.64, 9.71], [3.32, 2.09, 1.45], [6.7, 8.64, 0.89], [1.83, 5.32, 8.13], [6.49, 3.98, 7.38], [10.81, 8.07, 3.96], [0.44, 9.32, 10.3], [8.32, 4.02, 5.12], [8.7, 6.25, 3.49]]}}, "density": {"method": "The volume that VASP's r²SCAN+rVV10 gave after the learned potential's quench.", "known_error": "It was 4% from the measured density (root mean square) in 45 oxide glasses and dense films.", "g_per_cm3": 3.5}, "thermal_conductivity": {"method": "Calculated by the harmonic theory of Allen and Feldman, in r²SCAN+rVV10 without spin, by our plane-wave PAW DFT code. That relaxed the cell's atoms again at its volume, to 0.003 eV/Å, and found its force constants by perturbation theory, at 500 eV and Γ. They were interpolated to 4×4×4 wavevectors, with the long-ranged forces of the Born charges. A mode's diffusivity sums its couplings to the others by the heat flux, and we gave that sum's delta function a Gaussian's standard deviation of 1.4 meV, which is four spacings of the lower half of the modes. The modes have Bose–Einstein statistics, and the structure is frozen at every temperature. Anharmonicity, the long free paths of sound waves, any electrons' heat and a film's interfaces are left out.", "known_error": "It usually reads low, and it failed its check on films. For about 55 bulk oxide glasses at room temperature, it gave a median 0.8 of the measured value, and 0.65 to 1.1 for eight in ten. About a quarter of those were measured as diffusivities, which we multiplied by our own heat capacities. For 19 oxide and nitride films the median was 0.8 too, but that range was 0.5 to 1.6, and it predicted the changes between one laboratory's films no better than assuming none. In–Zn and In–Ga–Zn oxides read 0.45 to 0.75, and no oxide of Hf or Zr could be checked. Other temperatures are nearly unchecked, and the cold values can be much lower still, as Si₃N₄'s was at 100 K.", "at_300_k_w_per_m_k": 0.87, "along_x_y_and_z_at_300_k_w_per_m_k": [0.909, 0.775, 0.925], "by_temperature_w_per_m_k": {"100 K": 0.393, "150 K": 0.573, "200 K": 0.705, "250 K": 0.8, "300 K": 0.87, "400 K": 0.961, "500 K": 1.01, "600 K": 1.05}}, "dielectric_response": {"method": "Perturbation theory in r²SCAN+rVV10 by our DFT code, on a shifted 2×2×2 mesh, with the ions' part from the harmonic modes at Γ. One soft mode can dominate that part in a cell.", "known_error": "These weren't themselves checked against measurements. In 356 oxide cells both constants were a median 2% above those of a method in VASP, whose static constant erred by about 25% against measured oxides. That one was 1.6 to 1.8 times too high for five of nine films with much La or Zr, and only 0.4 to 0.6 of the four highest measured constants, those of Nb₂O₅, SrTa₂O₆, LaLuO₃ and a bismuth borate.", "electronic_dielectric_constant": 2.9, "static_dielectric_constant": 9.7, "mean_born_charges_e": {"Al": 2.73, "La": 3.88, "N": -2.14, "O": -1.88, "Si": 3.09}}, "run_times": ["r²SCAN+rVV10 relaxation, perturbation theory with a field and Allen–Feldman sums in our DFT code (104 atoms): 446 s on 16 vCPUs (AMD EPYC)."]}